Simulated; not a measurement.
{"formula": "La2In3Sn", "space_group": "Pmm2", "property": "Bader charges", "method": {"name": "r²SCAN, with Bader's analysis of the density", "program": "our DFT code", "known_error": "In our tests on over 100 crystals, our DFT code's and VASP's mean charges of an element differed by 0.01 e in the median, and by about 0.3 e at most, in perchlorates, where our DFT code's match a calculation with all the electrons."}, "notes": ["Sites are numbered by element in the order of the structure's list, and are given only where an element's atoms differ by 0.05 e or more.", "A Bader charge is not an oxidation state: in a salt it's usually smaller, and in an alloy it also counts how the atoms share the space.", "Our own script averages the atoms' charges, and gives any maximum of the density on a bond between two like atoms of a non-metal or metalloid to those atoms.", "Electrons between the atoms, as in an electride, count as an atom's unless the density has a maximum there.", "The values leave out spin–orbit coupling."], "structure": {"cell": {"a": 4.471, "b": 4.777, "c": 8.264}, "sites": [["La", "1a", 0, 0, 0], ["La", "1b", 0, 0.5, 0.4901], ["In", "1c", 0.5, 0, 0.3335], ["In", "1c", 0.5, 0, 0.665], ["In", "1d", 0.5, 0.5, 0.8238], ["Sn", "1d", 0.5, 0.5, 0.1592]], "relaxed_in": "r²SCAN", "starting_structure": "a calculated one from the Alexandria database"}, "values": {"mean_charges_e": {"La": 1.39, "In": -0.62, "Sn": -0.92}, "charges_of_unlike_sites_e": {"In1": -0.6, "In2": -0.66, "In3": -0.61}, "mean_basin_volumes_Å3": {"La": 26.4, "In": 30.2, "Sn": 33.1}}, "ground_state": {"method": "r²SCAN", "program": "our DFT code", "energy_above_hull_meV_per_atom": 63, "magnetic_order": "none"}, "run_times": {"this_property": ["Our DFT code, r²SCAN single point with Bader charges (6 atoms, 540 k-points): 42 s on 4 vCPUs (AMD EPYC)."]}}